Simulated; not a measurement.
{"formula": "Ba5Ru2O9Cl2", "space_group": "P6_3/mmc", "property": "magnetic ground state among collinear orders", "method": {"name": "r²SCAN", "program": "dft", "known_error": "On insulators without a U in our tests, it told rightly whether a magnet has a net moment or is an antiferromagnet in 124 of 135, missed measured ordered moments by 0.4 μB on average, and gave an order to 9 of 22 that really have none. Its competing phases and elements may have used one too. Put on one zero, their energies agreed within 0.13 meV per atom in nine of ten, but about one magnetic run in fifty ended in another state."}, "notes": ["The moments are spins alone, and a site's is that within a sphere whose radius is about 0.4 of its atom's shortest bond. That holds only a third to three quarters of a 4d or 5d ion's spin.", "A label such as O2 counts that element's sites, in the structure's order."], "caution": "Some of these results are doubtful; see the notes after them.", "structure": {"cell": {"a": 5.833, "c": 25.083}, "sites": [["Ba", "2c", "1/3", "2/3", 0.25], ["Ba", "4f", "1/3", "2/3", 0.0828], ["Ba", "4f", "1/3", "2/3", 0.6709], ["Ru", "4e", 0, 0, 0.1941], ["O", "6h", 0.8491, 0.6982, 0.25], ["O", "12k", 0.1599, 0.3198, 0.1562], ["Cl", "4f", "1/3", "2/3", 0.5458]], "relaxed_in": "r²SCAN", "starting_structure": "a measured one from the Crystallography Open Database"}, "values": {"magnetic_order": "antiferromagnetic", "kind_of_order_is_decided_in_this_method": true, "net_moment_μB_per_formula_unit": 0.0, "site_moments_μB": {"Ru": [1.42, -1.42], "O2": [0.21, -0.21]}, "list_of_orders": [{"order": "the ground state's order (spins opposed in all of the Ru–Ru pairs at 2.82 Å, 2/3 at 5.84 Å and all at 9.72 Å)", "energy_meV_per_magnetic_atom": -24}, {"order": "spins opposed in all of the Ru–Ru pairs at 2.82 Å, 2/3 at 5.84 Å and none at 9.72 Å", "energy_meV_per_magnetic_atom": -24}, {"order": "spins opposed in all of the Ru–Ru pairs at 2.82 Å, none at 5.84 Å and all at 9.72 Å", "energy_meV_per_magnetic_atom": -15.5}, {"order": "spins opposed in all of the Ru–Ru pairs at 2.82 Å, none at 5.84 Å and none at 9.72 Å", "energy_meV_per_magnetic_atom": -15.5}, {"order": "parallel spins", "energy_meV_per_magnetic_atom": 0}]}, "ground_state": {"method": "r²SCAN", "program": "dft", "energy_above_hull_meV_per_atom": 0}, "notes_on_the_results": {"notes": ["By their coarse meshes of k-points, the list's energies can be several meV off.", "Spins are opposed in all of the Ru–Ru pairs at 2.81 Å.", "This is the lowest state found from ten collinear starts. The list's distances and energies, per Ru, are from rougher runs with fewer k-points, on the structure relaxed from parallel spins. With the two compared states relaxed and with the full k-points, this state lies 25 meV per Ru below parallel spins. The list leaves out further states, from −10.4 up.", "By our own fit to the orders' energies, the couplings compete. So a non-collinear order, which this search leaves out, may be lower.", "Without a U, the gap in r²SCAN of a compound with moments on an open d shell can be several times too narrow.", "The ground state leaves out spin–orbit coupling, which is strong on Ru, and can change or remove the moments, and with them the order and any gap."]}}